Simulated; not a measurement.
{"formula": "NiMn5(PO4)6", "space_group": "R3", "property": "magnetic ground state among collinear orders", "method": {"name": "r²SCAN+U (U = 2.4 eV on Ni and 1.7 eV on Mn)", "program": "dft", "known_error": "On oxides and halides with a U in our tests, it told rightly whether a magnet has a net moment or is an antiferromagnet in 158 of 184, missed measured ordered moments by 0.3 μB on average, and gave an order to 10 of 11 that really have none. Its competing phases and elements may have used any of our builds. Put on one zero, their energies agreed within 0.13 meV per atom in nine of ten, but about one magnetic run in fifty ended in another state."}, "notes": ["The moments are spins alone, and a site's is that within a sphere whose radius is about 0.4 of its atom's shortest bond.", "A label such as Mn1 counts that element's sites, in the structure's order.", "In our tests on oxides, the gap in r²SCAN with a U missed measured ones by 0.5 eV on average, and was about as often too wide as too narrow."], "caution": "Some of these results are doubtful; see the notes after them.", "structure": {"cell": {"a": 8.391, "c": 20.745}, "sites": [["Ni", "3a", 0, 0, 0.0023], ["Mn", "3a", 0, 0, 0.1402], ["Mn", "3a", 0, 0, 0.2856], ["Mn", "3a", 0, 0, 0.4991], ["Mn", "3a", 0, 0, 0.6413], ["Mn", "3a", 0, 0, 0.7867], ["P", "9b", 0.0049, 0.7172, 0.3941], ["P", "9b", 0.0009, 0.2912, 0.8941], ["O", "9b", 0.0172, 0.8171, 0.3309], ["O", "9b", 0.0094, 0.1949, 0.8322], ["O", "9b", -0.0105, 0.1687, 0.559], ["O", "9b", 0.0457, 0.8411, 0.0694], ["O", "9b", 0.1445, 0.4495, 0.622], ["O", "9b", 0.1325, 0.629, 0.1199], ["O", "9b", 0.1856, 0.479, 0.8896], ["O", "9b", 0.1699, 0.6808, 0.3894]], "relaxed_in": "r²SCAN+U (U = 2.4 eV on Ni and 1.7 eV on Mn)", "starting_structure": "a calculated one from the Materials Project"}, "values": {"magnetic_order": "ferrimagnetic", "kind_of_order_is_decided_in_this_method": false, "net_moment_μB_per_formula_unit": 11.0, "magnetisation_T": 0.3, "site_moments_μB": {"Ni": -1.72, "Mn1": 4.24, "Mn2": 2.67, "Mn3": -2.48, "Mn4": 4.33, "Mn5": 2.6}, "list_of_orders": [{"order": "the ground state's order (spins opposed in all of the Mn1–Ni pairs at 2.86 Å, all of the Mn3–Mn4 pairs at 2.95 Å, all of the Mn2–Mn3 pairs at 4.43 Å and all of the Mn5–Ni pairs at 4.47 Å)", "energy_meV_per_magnetic_atom": -0.4}, {"order": "parallel spins", "energy_meV_per_magnetic_atom": 0}, {"order": "spins opposed in none of the Mn1–Ni pairs at 2.86 Å, all of the Mn3–Mn4 pairs at 2.95 Å, all of the Mn2–Mn3 pairs at 4.43 Å and none of the Mn5–Ni pairs at 4.47 Å", "energy_meV_per_magnetic_atom": 0.6}, {"order": "Mn opposed to Ni (spins opposed in all of the Mn1–Ni pairs at 2.86 Å, none of the Mn3–Mn4 pairs at 2.95 Å, none of the Mn2–Mn3 pairs at 4.43 Å and all of the Mn5–Ni pairs at 4.47 Å)", "energy_meV_per_magnetic_atom": 4.2}]}, "ground_state": {"method": "r²SCAN+U", "program": "dft", "energy_above_hull_meV_per_atom": 61}, "notes_on_the_results": {"notes": ["By their coarse meshes of k-points, the list's energies can be several meV off.", "The magnetic order is undecided, since the lowest states are too close to rank with confidence. One of them has a net moment of 21.0 μB per formula unit, and the values are for another. Spins are opposed in all of the Mn1–Ni pairs at 2.86 Å and in all of the Mn3–Mn4 pairs at 2.95 Å.", "This is the lowest state found from 47 collinear starts. The list's distances and energies, per Ni or Mn atom, are from rougher runs with fewer k-points, on the structure relaxed from parallel spins. With the full k-points, and relaxed only where that promised a gain, this state lies 0.4 meV per Ni or Mn atom below parallel spins. Relaxing this order promised next to no gain, so its structure is the one to which the parallel start relaxed. In the rougher runs, an opposed order at +2.8 meV per Ni or Mn atom has a gap in r²SCAN+U that is 0.24 eV wider than parallel spins'. The list leaves out further states, from +1.5 up."]}}